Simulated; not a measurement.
{"material": "amorphous Si₉₄Y₆ oxynitride with 48% N", "nominal_atomic_percent": {"N": 29.46, "O": 31.91, "Si": 36.31, "Y": 2.32}, "how_its_cells_were_made": "The learned potential PET-MAD-S 1.6 cooled 6 melts of about 98 atoms (starting temperature 3700 to 4400 K) at 82 to 96 K/ps, with its pressure corrected to DFT's, to 45% of their starting temperature, and then to 300 K in a few ps. VASP, in r²SCAN+rVV10 without spin, then relaxed each glass's atoms and volume at 0 K. Springs kept the hot anions from pairing. So fast a quench leaves more disorder than a real glass has, and the composition may really crystallise or unmix.", "cell": "Number 6 of 6. One cell's values scatter about the glass's.", "atoms_in_the_cell": {"N": 29, "O": 31, "Si": 35, "Y": 3}, "structure": {"method": "A learned potential's quench, last relaxed in r²SCAN+rVV10 by our DFT code.", "cubic_cell_side_angstrom": 10.632, "positions_angstrom": {"N": [[7.34, 0.43, 1.53], [4.0, 2.27, 5.2], [4.48, 3.09, 8.2], [7.37, 5.69, 1.04], [9.07, 2.82, 8.2], [2.1, 0.25, 3.02], [2.44, 1.18, 8.93], [9.88, 8.13, 8.61], [9.49, 4.39, 10.54], [10.57, 5.14, 8.07], [8.25, 10.44, 8.86], [1.09, 8.82, 4.81], [7.13, 7.81, 8.27], [4.83, 4.3, 0.47], [9.11, 9.27, 0.41], [0.95, 2.75, 3.41], [3.74, 9.77, 5.03], [3.6, 2.4, 2.35], [4.06, 7.37, 4.58], [9.79, 7.01, 1.3], [3.63, 4.87, 5.97], [10.47, 3.39, 5.7], [3.23, 10.33, 0.58], [2.61, 8.34, 2.61], [5.02, 9.62, 2.78], [9.13, 8.0, 4.01], [8.73, 2.26, 3.7], [6.86, 3.5, 9.94], [5.89, 9.11, 0.21]], "O": [[4.46, 7.28, 7.24], [10.55, 0.72, 7.7], [5.02, 0.62, 9.55], [5.04, 4.1, 3.23], [0.55, 10.47, 10.11], [8.57, 9.26, 6.38], [7.89, 10.43, 4.07], [1.74, 9.47, 7.85], [1.34, 8.15, 10.24], [10.36, 6.9, 6.18], [7.49, 4.75, 4.25], [4.42, 0.6, 7.13], [1.48, 5.33, 10.46], [6.14, 6.11, 6.14], [10.51, 0.61, 4.63], [8.98, 1.61, 10.27], [1.49, 1.83, 0.85], [8.33, 4.9, 6.75], [2.02, 0.89, 6.24], [10.4, 9.59, 2.5], [0.8, 6.36, 3.86], [6.48, 8.56, 4.99], [2.71, 5.0, 2.38], [7.22, 3.28, 1.97], [6.12, 3.55, 6.16], [9.43, 4.65, 2.6], [3.79, 8.65, 9.25], [6.08, 1.6, 3.65], [5.66, 5.56, 8.76], [1.77, 7.01, 7.99], [7.49, 8.45, 2.16]], "Si": [[4.49, 3.47, 6.41], [2.69, 8.44, 4.33], [10.61, 7.51, 4.69], [8.25, 0.08, 0.07], [9.26, 1.15, 8.53], [4.11, 1.43, 8.49], [9.67, 3.98, 7.04], [0.69, 10.16, 3.74], [6.53, 4.26, 0.86], [8.05, 9.03, 4.85], [1.5, 0.42, 7.69], [8.38, 8.9, 7.94], [1.97, 1.86, 2.45], [5.32, 4.07, 9.38], [5.94, 6.83, 7.75], [3.94, 4.06, 1.95], [1.95, 0.64, 10.5], [0.24, 4.84, 9.7], [2.28, 8.3, 8.82], [4.75, 2.5, 3.65], [6.36, 9.6, 1.74], [10.33, 2.23, 4.42], [3.27, 9.83, 2.22], [4.36, 6.36, 5.87], [8.49, 3.23, 9.76], [5.04, 8.87, 4.35], [4.53, 9.81, 10.18], [7.08, 4.77, 5.78], [10.5, 8.95, 10.06], [9.03, 5.51, 1.28], [3.56, 0.66, 5.75], [9.21, 8.44, 2.2], [0.15, 6.85, 7.72], [8.21, 3.77, 3.18], [7.57, 1.1, 3.16]], "Y": [[1.71, 4.46, 4.55], [7.46, 7.55, 10.54], [1.52, 6.69, 1.65]]}}, "density": {"method": "The volume that VASP's r²SCAN+rVV10 gave after the learned potential's quench.", "known_error": "It was 4% from the measured density (root mean square) in 45 oxide glasses and dense films.", "g_per_cm3": 2.97}, "thermal_conductivity": {"method": "Calculated by the harmonic theory of Allen and Feldman, in r²SCAN+rVV10 without spin, by our plane-wave PAW DFT code. That relaxed the cell's atoms again at its volume, to 0.003 eV/Å, and found its force constants by perturbation theory, at 500 eV and Γ. They were interpolated to 4×4×4 wavevectors, with the long-ranged forces of the Born charges. A mode's diffusivity sums its couplings to the others by the heat flux, and we gave that sum's delta function a Gaussian's standard deviation of 1.7 meV, which is four spacings of the lower half of the modes. The modes have Bose–Einstein statistics, and the structure is frozen at every temperature. Anharmonicity, the long free paths of sound waves, any electrons' heat and a film's interfaces are left out.", "known_error": "It usually reads low, and it failed its check on films. For about 55 bulk oxide glasses at room temperature, it gave a median 0.8 of the measured value, and 0.65 to 1.1 for eight in ten. About a quarter of those were measured as diffusivities, which we multiplied by our own heat capacities. For 19 oxide and nitride films the median was 0.8 too, but that range was 0.5 to 1.6, and it predicted the changes between one laboratory's films no better than assuming none. In–Zn and In–Ga–Zn oxides read 0.45 to 0.75, and no oxide of Hf or Zr could be checked. Other temperatures are nearly unchecked, and the cold values can be much lower still, as Si₃N₄'s was at 100 K.", "cautions": ["Some of these results are doubtful; see the notes after them."], "at_300_k_w_per_m_k": 1.03, "along_x_y_and_z_at_300_k_w_per_m_k": [1.01, 0.92, 1.16], "by_temperature_w_per_m_k": {"100 K": 0.424, "150 K": 0.645, "200 K": 0.811, "250 K": 0.936, "300 K": 1.03, "400 K": 1.16, "500 K": 1.24, "600 K": 1.3}, "notes_on_the_results": {"cautions": ["In this cell, halving or doubling the Gaussian changes the value at 100 K by 11%."]}}, "dielectric_response": {"method": "Perturbation theory in r²SCAN+rVV10 by our DFT code, on a shifted 2×2×2 mesh, with the ions' part from the harmonic modes at Γ. One soft mode can dominate that part in a cell.", "known_error": "These weren't themselves checked against measurements. In 356 oxide cells both constants were a median 2% above those of a method in VASP, whose static constant erred by about 25% against measured oxides. That one was 1.6 to 1.8 times too high for five of nine films with much La or Zr, and only 0.4 to 0.6 of the four highest measured constants, those of Nb₂O₅, SrTa₂O₆, LaLuO₃ and a bismuth borate.", "electronic_dielectric_constant": 3.24, "static_dielectric_constant": 6.78, "mean_born_charges_e": {"N": -2.26, "O": -1.89, "Si": 3.25, "Y": 3.49}}, "run_times": ["r²SCAN+rVV10 relaxation, perturbation theory with a field and Allen–Feldman sums in our DFT code (98 atoms): 370 s on 16 vCPUs (AMD EPYC)."]}